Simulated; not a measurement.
{"formula": "Ca3Mn2Si4O14", "space_group": "C2/c", "property": "magnetocrystalline anisotropy and orbital moments", "method": {"name": "r²SCAN with spin–orbit coupling, in the projected form, by second variation, without the spins' canting", "program": "dft", "known_error": "Our tests hardly cover such a crystal, and so don't give its error. r²SCAN has no unique form for spins that can tilt. On 60 random magnets with small cells, in the DFT code but with older PAW data and coarser k-meshes, the spin–orbit part in its multicollinear form, which we trust less, differed from the projected form's by a median of 21%, and had the other sign for 6."}, "notes": ["These values belong to the calculated collinear order, which may well not be the real one, and another order would have others.", "The anisotropy is for 0 K, and includes the dipolar energy. We haven't tested the orbital moments against measurements.", "An element's sites are numbered as they come in the structure.", "The remaining notes are on the crystal's structure and ground state.", "The measured crystal that matches it was made under high pressure, and may be only metastable at normal pressure.", "In our tests on oxides, the gap in r²SCAN with a U missed measured ones by 0.5 eV on average, and was about as often too wide as too narrow.", "r²SCAN+U can choose the wrong magnetic order, or give one to a crystal that really has none."], "caution": "Some of these results are doubtful; see the notes after them.", "values": {"anisotropy_constant_MJ_per_m3": 0.052, "anisotropy_energy_meV_per_magnetic_atom": 0.044, "easy_axis": "[0.94 0 1]", "hard_axis": "[−0.08 0 1]", "direction_is_clear_of_the_known_error": false, "spin_magnetisation_T": 0.34, "orbital_moments_μB": {"spins along [0.94 0 1]": {"Mn1": -0.007, "Mn2": -0.014, "O2": 0.003}, "spins along b": {"Mn1": -0.016, "Mn2": -0.002, "O2": 0.002}}}, "structure": {"cell": {"a": 16.909, "b": 7.645, "c": 10.04, "beta": 123.01}, "sites": [["Ca", "4e", 0, 0.342, 0.25], ["Ca", "8f", 0.1971, 0.0331, 0.459], ["Mn", "4a", 0, 0, 0], ["Mn", "4e", 0, 0.7859, 0.25], ["Si", "8f", 0.1265, 0.3414, 0.6452], ["Si", "8f", 0.1774, 0.2878, 0.1577], ["O", "8f", 0.0519, 0.4045, 0.6873], ["O", "8f", 0.0659, 0.0385, 0.7177], ["O", "8f", 0.0873, 0.2088, 0.4974], ["O", "8f", 0.1028, 0.1608, 0.0175], ["O", "8f", 0.1666, 0.4903, 0.0924], ["O", "8f", 0.1821, 0.289, 0.321], ["O", "8f", 0.2207, 0.2739, 0.8156]], "relaxed_in": "r²SCAN+U (U = 1.7 eV on Mn)", "starting_structure": "a measured one from the Crystallography Open Database"}, "ground_state": {"method": "r²SCAN+U", "program": "dft", "energy_above_hull_meV_per_atom": 7, "magnetic_order": "ferromagnetic", "kind_of_order_is_decided_in_this_method": false}, "notes_on_the_results": {"notes": ["These values may be far off, even in sign, since it is an insulator whose Mn has 4 of one spin's d orbitals, and none of the other's, over 80% full.", "Spin–orbit coupling is added to the collinear state by second variation. In r²SCAN the spin moments within atomic spheres are Mn1 3.24, Mn2 3.27, O3 0.03, O4 0.06 μB. This calculation leaves out the U, so its moments and gap differ from the ground state's. Without spin–orbit coupling, and on a rough k-mesh, the gap is about 1.8 eV.", "The easiest direction comes out as [0.94 0 1]. Spins along b cost 0.044 meV per magnetic atom more, and along [−0.08 0 1], the hardest, 0.139. The barrier between the first two is K = 0.052 MJ/m³. K is less than semilocal functionals usually miss by in an insulator, so which direction is easier isn't settled.", "In meV per magnetic atom, the energy along b less that along [0.94 0 1] is made of +0.072 from spin–orbit coupling in second variation and −0.028 from the dipolar fields between the atoms (without a sample's shape). Half the change in each element's spin–orbit energy is Ca −0.001, Mn +0.075, Si +0.000, O −0.002. That splits what two elements cause together equally between them, and would add up to the first part if second order were exact.", "Orbital moments are means over a site's atoms, projected on orthogonalised (Löwdin) atomic orbitals, in second variation, and positive where parallel to the atom's spin.", "The anisotropy field 2|K|/M would be 0.380 T and the hardness 0.74, but no field, magnetic hardness or energy product is given as a value, since K's sign isn't settled.", "The dipolar part is summed over the spin density of the run without spin–orbit coupling. It leaves out each atom's field on itself, taking an atom to be all the points that lie nearest to it. With touching spheres as the atoms, it would be −0.022 meV per magnetic atom, in place of −0.028.", "In its projected form, r²SCAN sees the spin density only along the direction that is being tested, so a tilt of the spins away from that direction has no exchange field. Symmetry lets the spins cant when they lie along some of these directions. The projected form leaves out the energy of that canting, which can exceed the whole anisotropy, and reverse its sign. Second variation in the multicollinear form, which includes canting but can also give an ion a false anisotropy, above all one of spin ½, would make the whole energy along b less that along [0.94 0 1] +0.020 meV per magnetic atom, in place of +0.044.", "The finest k-mesh has 216 points, with a smearing of 0.05 eV. The directions are compared by their free energies at that smearing. The PAW data and the cutoff, of 594 eV, are the defaults of the DFT code.", "The remaining notes are on the crystal's structure and ground state.", "The magnetic order is undecided, since the lowest states are too close to rank with confidence."]}, "run_times": {"this_property": ["r²SCAN single point (46 atoms, 3×3×3 k-mesh, spin-polarised): 5.6 min on 8 vCPUs (Intel Xeon).", "NumPy and SciPy, dipolar sum over the spin density: 90 s on 8 vCPUs (Intel Xeon).", "r²SCAN single point with force-theorem magnetic anisotropy, continued from the converged state, 2 runs (46 atoms, 3×3×3 k-mesh, 6×6×6 k-mesh for the non-self-consistent bands, spin-polarised): 7.8 to 10 min each on 8 vCPUs (Intel Xeon).", "Together these used 3.4 vCPU-hours."]}}